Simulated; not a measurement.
{"formula": "PbInSnBr5", "space_group": "C2/c", "property": "Mössbauer parameters", "of": {"nucleus": "119Sn"}, "method": {"name": "r²SCAN+rVV10", "program": "dft", "known_error": "In our tests its isomer shifts missed 27 measured ones by 0.12 mm/s on average, and its splittings were typically a quarter off, and too large for tin(II)."}, "notes": ["The parameters are for atoms at rest. Velocities are for the γ ray of 23.87 keV. The splitting has the sign of eQVzz, for the excited level's tabulated quadrupole moment Q of −132 mb (Stone, IAEA, INDC(NDS)-0833, 2021).", "The isomer shift is against CaSnO₃ or SnO₂, from the density at the nucleus by a straight line that is fitted to the measured shifts of 27 sites. How well it ranks similar crystals hasn't been tested.", "Spin–orbit coupling is left out, which can move the gradients at and beside Pb, In and Sn. In our tests it moved some heavy elements' by next to nothing, and Bi's in Bi₂Se₃ by over half.", "The remaining notes are on the crystal's structure and ground state.", "Without spin–orbit coupling, the gap in r²SCAN+rVV10 of a halide of Tl or Pb is typically about 10% too narrow.", "With spin–orbit coupling a gap in r²SCAN+rVV10 is usually too narrow, so it needn't be nearer the real one than the gap without."], "values": {"sites": {"Sn": {"isomer_shift_mm_per_s": 3.87, "quadrupole_splitting_mm_per_s": 0.67, "Vzz_1e21_V_per_m2": -7.97, "asymmetry": 0.27, "Vzz_axis": "along b"}}}, "structure": {"cell": {"a": 10.662, "b": 11.816, "c": 10.114, "beta": 112.26}, "sites": [["Pb", "4c", 0.25, 0.25, 0], ["In", "4e", 0, 0.0748, 0.25], ["Sn", "4e", 0, 0.5074, 0.25], ["Br", "4e", 0, 0.8148, 0.25], ["Br", "8f", 0.014, 0.342, 0.0676], ["Br", "8f", 0.2046, 0.0115, 0.0874]], "relaxed_in": "r²SCAN+rVV10", "starting_structure": "a calculated one from the Alexandria database"}, "ground_state": {"method": "r²SCAN+rVV10", "program": "dft", "energy_above_hull_meV_per_atom": 83, "magnetic_order": "none"}, "notes_on_the_results": {"notes": ["By Löwdin's projections, Sn's valence shell holds 1.91 s and 1.52 p electrons, of which the p orbital along the axis of Vzz holds 0.56 electrons, and the two across it 0.48 each on average. These counts move charge from anions to cations, so they compare only between sites with like neighbours, and to about 0.03 electron. In our tests an imbalance of under 0.2 electron followed the gradient poorly. In a few test crystals an s electron was worth about +3.6 mm/s of shift, and a p electron −0.4."]}, "run_times": {"this_property": ["r²SCAN+rVV10 single point with electric field gradients (16 atoms, 96 k-points): 18 s on 16 vCPUs (Intel Xeon).", "r²SCAN+rVV10 single point (16 atoms, 96 k-points): 33 s on 16 vCPUs (Intel Xeon).", "Together these used 14 vCPU-minutes."]}}